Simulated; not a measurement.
{"material": "A free film of tetragonal (P4₂/nmc) ZrO2 with (112) faces, 8 layers of cations thick, at its crystal's own lattice, with 1 × (NH3 taken up) on each face of the cell", "series": ["A free film of tetragonal (P4₂/nmc) ZrO2 with (112) faces, 8 layers of cations thick, at its crystal's own lattice, with both faces ended alike. What changes is the ending.", "A free film of a compound in the phase tetragonal (P4₂/nmc) with (112) faces, 8 layers of cations thick, at its crystal's own lattice, with 1 × (NH3 taken up) on each face of the cell. What changes is the compound.", "A free film of ZrO2 with faces that come from the fluorite cube's {110}, 8 layers of cations thick, at its crystal's own lattice, with 1 × (NH3 taken up) on each face of the cell. What changes is the phase and its face.", "A free film of tetragonal (P4₂/nmc) ZrO2 with (112) faces, 8 layers of cations thick, at its crystal's own lattice, with n × (NH3 taken up) on each face of the cell. What changes is the number n."], "method": "Plane-wave PAW DFT in VASP 6.6.1, with static nuclei and a 600 eV cutoff, on a neutral periodic film of Zr16O32H6N2 with 14 Å of vacuum and a dipole correction. It was cut from the crystal's r²SCAN+rVV10 structure (indexed on a cell of 3.595, 3.595 and 5.204 Å at 90.0°, 90.0° and 90.0°), with a face of 5.084 × 7.275 Å at 90.0°. Energies are on a 2×1 k-mesh that is shifted off Γ. Levels are on a 2×2 one with Γ, which can miss a band's edge, and so are HSE06's energies, as differences from r²SCAN+rVV10's. One-shot HSE06 is HSE06's energy and levels on r²SCAN+rVV10's orbitals, without self-consistency. There is no vibrational energy, substrate or electrode. The learned potential PET-MAD, with an electrostatic term of ours, relaxed 483 arrangements of a face on 1 cut of the crystal, with the inside held, and then 48 whole films. It also relaxed 15 starts made from the forms that like films take at another thickness or strain, in a smaller cell or in a like compound. This film comes from such a start. With steps from PET-MAD, r²SCAN+rVV10 relaxed 6 structures, and this is the lowest that keeps the phase. The others ended +0.02, +0.03, +0.03, +0.03 and -0.30 eV from it. No larger cell was searched, and no other phase unless this film or a like one fell into it. Every atom was free, with no symmetry. The other functionals' values are single points on that structure and on its crystal's. By our own marks, a film keeps its phase if at most a twentieth of its middle layers' bonds break, as few are new, and as vectors they lie within 0.3 Å of the crystal's on average, and keep 40% of the differences between their lengths. A bond that moves by over 1.2 Å counts as broken.", "known_errors": ["r²SCAN+rVV10's adsorption energies of water, with no vibrations, against 10 heats measured on oxides' powders: 39% off on average (our mark is 25%), and 10 are too large in size; the changes between them are 59% off (mark 50%), and 26 of 33 go the right way. This missed our marks.", "r²SCAN+rVV10's adsorption energies of water and ammonia, with no vibrations, against 6 from thermal desorption off single faces of TiO2 and MgO: 24% off on average (our mark is 25%), and 5 are too large in size; the changes between them are 40% off (mark 50%), and 6 of 6 go the right way. This met our marks.", "r²SCAN+rVV10's surface energies with water, against 7 measured on powders: 62% off on average (our mark is 25%), and 0 are too large in size; the changes between them are 92% off (mark 50%), and 13 of 17 go the right way. This missed our marks.", "The crystals' ionisation energies in HSE06, one-shot or self-consistent, against 9 from photoemission on oxides and GaN: 7% off on average (our mark is 10%), and 3 are too large in size; the changes between them are 71% off (mark 50%), and 24 of 27 go the right way. This missed our marks.", "A search with twice the effort, from another seed, found a lower form, by over 0.02 J/m², in 3 of 34 films with an ending or moved ions that keep their phase. The largest gain was 0.09 J/m², or 8% of their mean surface energy.", "The records give the forms so found, but a film with no such start may have missed as much.", "With hydrogen on the faces, the levels depend on which of several nearly tied arrangements is lowest. In 33 of our first 94 watered films with several forms, those within 0.1 eV of each other differed by over 0.5 eV in the vacuum's step, and by up to 1.9 eV, or 30% of an ionisation energy.", "In PBEsol, Quantum ESPRESSO's energies for each area differ from VASP's by 1.1% on average, in 82 of our bare films.", "On average over the 319 of our bare ZrO2 films that had both, one-shot HSE06 differs from self-consistent HSE06 by 0.2% in the energy for each area, +0.05 eV (+0.6%) in the ionisation energy and +0.12 eV (+2.4%) in the gap."], "doubts": ["Some of these results are doubtful; see the notes after them."], "thickness_at_the_crystal's_density_nm": 1.45, "r²SCAN+rVV10_phase": "Of the 96 bonds that its middle has as cut, it has broken 2, and it has made 0 new. As vectors they lie 0.19 Å from the crystal's, and have 93% of the differences between their lengths. The coordination there is 6.7. So it keeps its phase. It is only metastable, as another film that was found lies 0.30 eV a cell (19 meV per cation) lower in r²SCAN+rVV10, at the same lattice. Of the 96 bonds that that one's middle has as cut, it has broken 11, and it has made 0 new. As vectors they lie 0.49 Å from the crystal's, and have 117% of the differences between their lengths. The coordination there is 6.7. So it has left its phase, as it was cut. Of the compound's crystals that we calculated, each turned and strained to fit, the nearest to its middle is polar orthorhombic (Pca2₁), with the atoms a root-mean-square 0.12 Å off, and the next is non-polar orthorhombic (Pbcn), at 0.36 Å.", "energies": {"about": "The film's energy over that of its crystal and the gases, for the area of its two faces, so it's their mean. The cell takes up 2 NH3, as free molecules at 0 K.", "surface_energy_J_per_m2": {"r²SCAN+rVV10": 1.238, "r²SCAN": 1.04, "PBEsol": 0.948, "LDA": 1.077, "one-shot HSE06": 0.923, "spread_as_percent_of_the_main_value": 25}, "the_compound's_usual_phase": "monoclinic (P2₁/c)", "the_film's_energy_over_that_phase's_crystal_and_the_gases_meV_per_cation": {"r²SCAN+rVV10": 418.0, "r²SCAN": 380.0, "PBEsol": 352.1, "LDA": 365.4, "one-shot HSE06": 363.0}, "its_own_crystal's_part_of_that_meV_per_cation": {"r²SCAN+rVV10": 60.9, "r²SCAN": 79.8, "PBEsol": 78.7, "LDA": 54.7, "one-shot HSE06": 96.6}, "coverage": "2.70 × (NH3 taken up) per nm²", "energy_of_the_change_from_the_bare_film_eV": {"for": "each (NH3 taken up)", "r²SCAN+rVV10": -1.549, "r²SCAN": -1.421, "PBEsol": -1.425, "LDA": -1.755, "one-shot HSE06": -1.407, "methods_agree_on_the_sign": "yes"}}, "r²SCAN+rVV10_stress": {"about": "The film's stress beyond its crystal's, as the mean of its two faces. It's positive where a face would shrink, and x is along the cell's first axis.", "surface_stress_N_per_m": {"xx": -1.68, "yy": 2.64, "xy": -0.02}}, "levels_eV": {"the_top's_vacuum_over_the_bottom's": {"r²SCAN+rVV10": -0.01, "r²SCAN": -0.01, "PBEsol": -0.01, "LDA": -0.01}, "about_the_edges": "Against the vacuum beside each face. The film's own edges are its last filled and first empty levels, wherever in the film they lie. The crystal's edges are those of the bulk, placed by the mean potential at the middle layers' cations, so they leave out surface states and confinement.", "the_film's_own_edges": {"r²SCAN+rVV10": {"top": {"ionisation_energy": 6.3, "electron_affinity": 2.6}, "bottom": {"ionisation_energy": 6.32, "electron_affinity": 2.61}, "gap": 3.71}, "one-shot HSE06": {"top": {"ionisation_energy": 6.98, "electron_affinity": 2.09}, "bottom": {"ionisation_energy": 6.99, "electron_affinity": 2.11}, "gap": 4.89}}, "the_crystal's_edges": {"r²SCAN+rVV10": {"top": {"ionisation_energy": 7.43, "electron_affinity": 2.85}, "bottom": {"ionisation_energy": 7.45, "electron_affinity": 2.86}, "gap": 4.58}, "one-shot HSE06": {"top": {"ionisation_energy": 8.16, "electron_affinity": 2.36}, "bottom": {"ionisation_energy": 8.17, "electron_affinity": 2.37}, "gap": 5.8}}, "change_in_the_crystal's_ionisation_energy_from_the_bare_film_as_the_faces'_mean": {"r²SCAN+rVV10": 0.35, "one-shot HSE06": 0.34, "methods_agree_on_the_sign": "yes"}}, "r²SCAN+rVV10_structure": {"about": "Coordinations are Hoppe's effective ones, with their weighted bond lengths. An anion's charge is Bader's, with its hydrogens'. A face's anions are those down to 1.2 Å under its outer layer of cations.", "space_group_within_0.05_A": "P1", "its_cut_leaves_two_like_faces": true, "the_crystal": {"coordination": 6.7, "bond_A": 2.156, "bader_charge_e": 2.69, "anions": ["8 O on 4 cations at 2.23 Å, -1.34 e"]}, "layers_of_cations_from_the_top": {"coordination": [5.7, 6.1, 6.9, 6.5, 6.5, 6.9, 6.1, 5.7], "bond_A": [2.104, 2.12, 2.174, 2.149, 2.149, 2.174, 2.12, 2.104], "bader_charge_e": [2.63, 2.66, 2.69, 2.68, 2.68, 2.69, 2.66, 2.63]}, "spacings_between_them_A": [1.657, 1.898, 1.814, 1.809, 1.815, 1.898, 1.66], "their_changes_from_the_crystal's_percent": [-8.9, 4.4, -0.2, -0.5, -0.2, 4.4, -8.7], "each_face's_anions_and_any_foreign_ones_inside": {"top": ["1 NH2 on 1 cation at 2.09 Å, -0.59 e", "3 O on 3 cations at 2.10 Å, -1.31 e", "1 OH on 1 cation at 1.94 Å, -0.65 e"], "bottom": ["1 NH2 on 1 cation at 2.09 Å, -0.59 e", "3 O on 3 cations at 2.10 Å, -1.31 e", "1 OH on 1 cation at 1.94 Å, -0.65 e"]}, "cell_A": [[5.084, 0.0, 0.0], [0.0, 7.275, 0.0], [0.0, 0.0, 32.0]], "fractional_positions": {"H": "0.9518 0.4317 0.7805; 0.1885 0.2820 0.7739; 0.1782 0.6130 0.7503; 0.6728 0.7717 0.2493; 0.6836 0.1027 0.2257; 0.4449 0.9543 0.2195", "N": "0.0675 0.3708 0.7587; 0.5633 0.0141 0.2411", "O": "0.1684 0.7409 0.7405; 0.7229 0.0815 0.7039; 0.2048 0.0784 0.6935; 0.7699 0.5746 0.6910; 0.2495 0.3793 0.6533; 0.2268 0.7904 0.6438; 0.7217 0.8573 0.6392; 0.7423 0.2990 0.6359; 0.2851 0.1021 0.5931; 0.7943 0.5877 0.5904; 0.2895 0.5480 0.5807; 0.8101 0.0615 0.5732; 0.2762 0.8441 0.5358; 0.7684 0.3500 0.5321; 0.2631 0.2956 0.5239; 0.7726 0.7905 0.5235; 0.2715 0.5940 0.4766; 0.7624 0.0894 0.4761; 0.2673 0.0351 0.4679; 0.7748 0.5405 0.4642; 0.3078 0.3234 0.4267; 0.7877 0.8370 0.4193; 0.2922 0.7969 0.4098; 0.7826 0.2826 0.4068; 0.2413 0.0857 0.3642; 0.2202 0.5275 0.3608; 0.7252 0.5946 0.3561; 0.7487 0.0053 0.3465; 0.2681 0.8104 0.3090; 0.7033 0.3065 0.3066; 0.2213 0.3033 0.2961; 0.6637 0.6439 0.2592", "Zr": "0.9617 0.3115 0.6970; 0.9642 0.8470 0.6951; 0.4791 0.0834 0.6494; 0.5295 0.5800 0.6392; 0.0173 0.8271 0.5856; 0.0144 0.3235 0.5843; 0.5187 0.0725 0.5290; 0.5166 0.5701 0.5276; 0.0162 0.8148 0.4722; 0.0182 0.3121 0.4713; 0.5128 0.0614 0.4157; 0.5160 0.5573 0.4144; 0.0282 0.8047 0.3608; 0.9779 0.3012 0.3507; 0.4626 0.5376 0.3048; 0.4602 0.0734 0.3030"}}, "notes_on_the_results": {"doubts": ["The bare film that its change counts from is only metastable, 0.11 J/m² over one that has left the phase, in r²SCAN+rVV10.", "No barrier towards the lower film was calculated, so this one may only rest on a shoulder on the way there."]}, "run_times": ["a crystal's r²SCAN+rVV10 relaxation in VASP, with steps from PET-MAD, 10 runs (12 to 24 atoms): 274 to 1,537 s each on 16 vCPUs (AMD EPYC, Intel Xeon).", "a search of the faces with the learned potential PET-MAD, 5 runs (48 to 56 atoms): 255 to 633 s each on 16 vCPUs (AMD EPYC, Intel Xeon).", "a film's r²SCAN+rVV10 relaxation in VASP, with steps from PET-MAD, 10 runs (48 to 56 atoms): 267 to 1,494 s each on 16 vCPUs (AMD EPYC, Intel Xeon).", "relaxations with the learned potential PET-MAD, 8 runs (48 to 56 atoms): 60 to 134 s each on 8 vCPUs (AMD EPYC, Intel Xeon).", "a film's single points in VASP, in r²SCAN+rVV10, r²SCAN, PBEsol and the LDA, with Bader's charges by critic2, 2 runs (48 to 56 atoms): 713 to 1,198 s each on 16 vCPUs (AMD EPYC).", "a film's one-shot HSE06 single point in VASP, after one in r²SCAN+rVV10, 2 runs (48 to 56 atoms): 776 to 1,359 s each on 16 vCPUs (AMD EPYC).", "a crystal's single points in VASP, in r²SCAN+rVV10, r²SCAN, PBEsol and the LDA, with Bader's charges by critic2 (12 atoms): 152 s on 8 vCPUs (Intel Xeon).", "a crystal's one-shot HSE06 single point in VASP, after one in r²SCAN+rVV10, 3 runs (12 atoms): 183 to 213 s each on 8 vCPUs (AMD EPYC).", "a crystal's single points in VASP, in r²SCAN+rVV10, r²SCAN, PBEsol and the LDA, with Bader's charges by critic2, 2 runs (12 atoms): 155 to 179 s each on 16 vCPUs (AMD EPYC).", "a film's HSE06 single point in VASP, after one in r²SCAN+rVV10 (48 atoms): 4,125 s on 32 vCPUs (Intel Xeon).", "a crystal's HSE06 single point in VASP, after one in r²SCAN+rVV10 (12 atoms): 835 s on 32 vCPUs (AMD EPYC).", "a crystal's r²SCAN+rVV10 relaxation in VASP, with steps from PET-MAD, 2 runs (12 atoms): 330 to 446 s each on 8 vCPUs (Intel Xeon).", "a molecule's r²SCAN+rVV10 relaxation in VASP, and its single points in the other functionals (4 atoms): 344 s on 16 vCPUs (Intel Xeon)."]}